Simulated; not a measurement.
{"formula": "DyAu2Si2", "space_group": "I4/mmm", "property": "electric field gradients and quadrupole couplings", "method": {"name": "r²SCAN", "program": "our DFT code", "known_error": "These runs use's own PAW data, which differ from the ground state's."}, "notes": ["The gradients are for atoms at rest. Vzz is the tensor's principal value of largest size. A coupling is the size of eQVzz/h, for the isotope's tabulated quadrupole moment Q (Stone, IAEA, INDC(NDS)-0833, 2021).", "Spin–orbit coupling is left out, which can move the gradients at and beside Au. In our tests it moved some heavy elements' by next to nothing, and Bi's in Bi₂Se₃ by over half.", "In our tests on five metals of lanthanides with 4f in the core, each relaxed in both codes, our DFT code's and VASP's gradients at atoms other than the lanthanide and Pt differed by up to a quarter, and small ones and their asymmetries by more.", "Any hyperfine field from the 4f moments of Dy is left out.", "The remaining notes are on the crystal's structure and ground state.", "Dy is calculated as trivalent, with its 4f electrons held in the core, so their moment and levels are left out. Its PAW file is pslibrary's, regenerated with an added f projector that was set by agreement with VASP.", "The ground state's values with spin–orbit coupling are our DFT code's without it, plus the changes that VASP finds in r²SCAN, since our DFT code can't add it with our PAW files that hold 4f electrons in the core."], "caution": "Some of these results are doubtful; see the notes after them.", "values": {"sites": {"Dy": {"Vzz_1e21_V_per_m2": null}, "Au": {"Vzz_1e21_V_per_m2": -12.1, "asymmetry": 0.0, "Vzz_axis": "along c", "isotope": "197Au", "quadrupole_coupling_size_MHz": 160, "highest_NQR_line_MHz": 80.0}, "Si": {"Vzz_1e21_V_per_m2": -0.12, "asymmetry": 0.0}}}, "structure": {"cell": {"a": 4.24, "c": 10.166}, "sites": [["Dy", "2a", 0, 0, 0], ["Au", "4d", 0, 0.5, 0.25], ["Si", "4e", 0, 0, 0.3876]], "relaxed_in": "r²SCAN", "starting_structure": "a measured one from the Crystallography Open Database"}, "ground_state": {"method": "r²SCAN", "program": "our DFT code", "energy_above_hull_meV_per_atom": 7, "magnetic_order_without_4f_moments": "none"}, "notes_on_the_results": {"notes": ["In 10²¹ V/m², Vzz comes out as +0.17 (asymmetry 0.00) at Dy. That isn't given as a value, since the 4f electrons are frozen as a round shell, which leaves out their own gradient.", "By Löwdin's projections in our DFT code, Au's d orbitals hold 9.58 electrons, and dxy + dx²−y² − (dxz + dyz)/2 − dz² is +0.03, with z along the axis of Vzz. These counts move charge from anions to cations, so they compare only between sites with like neighbours, and to about 0.03 electron. A positive imbalance makes Vzz more positive, but uneven p orbitals, which aren't counted, often outweigh it.", "The gradient at Au is less sure than the known error says. Those of linear gold(I) were 11 to 38% too small, and those of square-planar gold(III) up to 1.9 mm/s off, most of all where the measured one is near zero.", "At Si, a coarser mesh of k-points may change the gradient by up to a quarter, or by 0.04 × 10²¹ V/m² where it is small."]}, "run_times": {"this_property": ["Our DFT code, r²SCAN single point with electric field gradients (5 atoms, 4,608 k-points): 30 s on 4 vCPUs (Intel Xeon).", "Our DFT code, r²SCAN single point with electric field gradients on a coarser k-mesh as a check (5 atoms, 2,025 k-points): 28 s on 4 vCPUs (Intel Xeon).", "Our DFT code, r²SCAN single point (5 atoms, 972 k-points): 8 s on 4 vCPUs (AMD EPYC).", "Together these used 4.4 vCPU-minutes."]}}